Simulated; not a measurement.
{"formula": "Y3Co7Si2", "space_group": "R-3m", "property": "orbital make-up of the electronic states", "method": {"name": "r²SCAN, with Löwdin's projections of the states", "program": "our DFT code", "known_error": "In our tests on 61 crystals, our DFT code and VASP agreed within 0.05 eV on a centre and 1 point on a share nine times in ten, but another choice of orbitals often changes a share by 10 to 60% of itself, and typically moves a centre by 0.1 eV, or by 0.3 for an early metal's d and 0.7 for a metal's p."}, "notes": ["Our DFT code projects the states on free atoms' orbitals, made orthogonal by Löwdin's method, and our own script averages over energy, so counts and shares are approximate.", "A shell's centre is the mean energy of the middle 80% of its filled states, over all its element's atoms, and its marks are the means around their 10% and 90% points. Its count includes its share of the bonds, so a formally empty shell has one too.", "Energies are from the Fermi level, and states are counted down to −12 eV, or −17 for Y 4d and Si 3p. A shell may have gaps between its marks, so its centre is a mean and needn't be a level. Weight in a distant band can pull a mark far out, and the centre too.", "Densities of states are of both spins, and are converged to about 5%, except beside narrow peaks and in dips. Those at the Fermi level are averaged over about 0.1 eV, so beside a steep edge they take in its tail.", "The rest of the states lies in shells that aren't named, such as most elements' outer s, or in no orbital, as between the atoms. Most metals' empty p shells aren't projected on, so their neighbours' counts and shares take in part of that weight.", "The d shell of Y is wide enough to take in part of the neighbours' states, so its weight in the filled states and at the Fermi level can be too high.", "The remaining notes are on the crystal's structure and ground state.", "r²SCAN puts the magnetic metals Cr, Fe and Co too low in energy beside many of their compounds, so one that has been made can seem unstable, most of all where that element is among its competing phases.", "r²SCAN can give a metal moments that are too large, or that the real one lacks, and can choose the wrong order."], "structure": {"cell": {"a": 5.136, "c": 22.945}, "sites": [["Y", "3a", 0, 0, 0], ["Y", "6c", 0, 0, 0.1411], ["Co", "3b", 0, 0, 0.5], ["Co", "18h", 0.1637, 0.8363, 0.4124], ["Si", "6c", 0, 0, 0.3306]], "relaxed_in": "r²SCAN", "starting_structure": "a calculated one from the Alexandria database"}, "values": {"filled_shells": {"Y 4d": {"electrons_per_atom": 2.3, "centre_eV": -2.5, "lower_mark_eV": -5.6, "upper_mark_eV": -0.7}, "Co 3d": {"electrons_per_atom": 7.8, "centre_eV": -2.38, "lower_mark_eV": -4.0, "upper_mark_eV": -0.9}, "Si 3p": {"electrons_per_atom": 3.0, "centre_eV": -4.25, "lower_mark_eV": -7.0, "upper_mark_eV": -1.3}}, "states_at_the_fermi_level_per_eV_per_atom": 0.61, "mean_states_per_eV_per_atom_in_ranges_from_the_fermi_level": {"−1.5 to 0 eV": 0.89, "−0.3 to 0 eV": 0.5, "0 to 0.3 eV": 0.96, "0 to 1.5 eV": 0.86}, "shares_at_the_fermi_level_percent": {"Co 3d": 62, "Y 4d": 17, "Si 3p": 7, "the rest": 14}, "states_at_the_fermi_level_per_eV_per_atom_of_its_element": {"Y 4d": 0.41, "Co 3d": 0.65, "Si 3p": 0.27}}, "ground_state": {"method": "r²SCAN", "program": "our DFT code", "energy_above_hull_meV_per_atom": 88, "magnetic_order": "antiferromagnetic"}, "notes_on_the_results": {"notes": ["Within 1.5 eV of the Fermi level the density of states, per eV and atom and averaged over about 0.1 eV, is highest (1.42) at the lower end of that range. Within 1.5 eV of the Fermi level it is lowest (0.46) at −0.15 eV."]}, "run_times": {"this_property": ["Our DFT code, r²SCAN single point with density of states (24 atoms, 8×8×8 k-mesh, 15×15×15 k-mesh for the density of states, spin-polarised): 3.7 min on 16 vCPUs (AMD EPYC)."]}}